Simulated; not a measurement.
{"what": "The passage of one Ti atom through monolayer 1H-MoS₂ with one S vacancy in the upper face, at 2% biaxial tension.", "series": ["Metals through monolayer 1H-MoS₂ with one S vacancy in the upper face, at 2% biaxial tension (the metal changes)", "Ti through monolayer 1H-MoS₂ with one S vacancy in the upper face, under biaxial tension (the strain changes)"], "method": "Plane-wave PAW DFT in our DFT code, with a smooth cutoff about 450 eV, Gaussian smearing of 0.01 eV, a dipole correction and a search for lower electronic states at each minimum and top. Structures, and every value that names no other method, are from r²SCAN+rVV10 on Γ alone, at its own lattice constant. The values of HSE06+rVV10, rev-vdW-DF2, RPBE are single points at those structures, and not their own minima or saddles. HSE06's rVV10 has our DFT code's own fitted damping. RPBE has no dispersion. Each value under energies includes the change that r²SCAN+rVV10 gave on a Γ-centred 3×3 k-mesh. The periodic cell is neutral, with one guest, and the sheet free-standing, with no substrate, metal film or field. Energies are static, with no zero-point or thermal terms, and with collinear spin and no spin–orbit coupling.", "search": "The learned potential PET-MAD-S 1.6 proposed the structures: it dropped the atom on up to ten spots of each face (or of one, where they're alike) and put it at 16 random places in the sheet, all within 2.5 Å of the defect's middle, and relaxed 14 ways through, of which 2 had their minima relaxed in DFT. The minima and tops given here were then relaxed in r²SCAN+rVV10, with every atom free and the cell fixed, the tops by a climbing elastic band. The atom was also dropped into the widest channel in r²SCAN+rVV10 itself. The path is the lowest over all those hops, which may be joined through copies by symmetry. Hops that looked far lower than the highest weren't climbed. No path was tried on which the atom stays behind in place of one of the sheet's, so a lower route may exist.", "lab_check": "The barriers are unchecked, as we found no measured one for a metal's passage through a known opening. Against related measurements, mostly on supported sheets or bulk crystals, r²SCAN+rVV10 missed two of our marks. Taking a top under the free atom's energy plus 0.3 eV as passable, it gave 4 of 5 reported outcomes (3 of them inferred with DFT's help), but not the only one that was blocked, Au at bilayer silica. For K on graphene it gave a binding 46% (0.46 eV) stronger, and a height just over 7% lower, than those on graphite, against marks of 25% and 7%. It met our marks on 6 bond lengths in graphene's holes (1.2% off on average; 4 are EXAFS fits of N-doped carbon powders) and on adatoms' sites and magnetism (5 of 6 right, but not Co's site).", "known_errors": "The search can miss a lower path or minimum. A second one, with other random starts and twice the effort, moved 5 of 58 random cases' barriers by over 0.1 eV: one down by 0.4 eV (53%), and four up by 8 to 14%. Another learned potential led DFT to a barrier over 0.1 eV lower in 2 of 27 (by 4 to 5%), and to such a deeper minimum in 1 of 28 (by 7% of its binding). Cells about twice as large moved 10 barriers by 0.05 eV on average (1.5% of their mean, but 45% of the smallest), and their binding energies by up to 7%, though the cases that depend most on the k-mesh weren't among them. In 4 cases VASP, on the same structures, differed by up to 0.02 eV in the barrier (at most 8%) and up to 0.13 eV in the binding energy (29% of that one).", "definitions": "A minimum counts if the guest has pulled none of the sheet's atoms from its place and lies within 3.3 Å of the defect's axis, or else only where no other was found. A landing is the lowest such one that an atom dropped from that side relaxed into, which can lie within the sheet, or at which the proposed paths stopped at over 2.1 Å from the middle on that side, if the way from there has the same top. A barrier is the path's top over that landing, so it leaves out the energy to get away again afterwards. The binding energy is the free atom's and the empty sheet's, less that of the deepest minimum that counts, which needn't lie on the path. A height is over the sheet's middle plane, as that lies about the atom. The solid metal is hcp Ti.", "empty_sheet": {"cell": "Mo27S53", "unstrained_lattice_constant_A": 3.172, "faces_are_alike": false, "widest_straight_channel_radius_to_the_nuclei_A": 1.81, "cell_moment_muB": {"r²SCAN+rVV10": 0.0, "HSE06+rVV10": 0.0, "rev-vdW-DF2": 0.0, "RPBE": 0.0}, "highest_filled_and_lowest_empty_level_from_the_upper_vacuum_eV": {"r²SCAN+rVV10": [-5.96, -4.96], "HSE06+rVV10": [-6.25, -4.8]}, "about": "This is the lowest form that was found from starts near the plain cut. One whose atoms have hopped to other sites could be lower.", "largest_move_as_the_opening_relaxed_A": 0.09}, "free_atom_moment_muB": {"r²SCAN+rVV10": 4.0, "HSE06+rVV10": 2.0, "rev-vdW-DF2": 3.47, "RPBE": 3.67}, "outcome": "In r²SCAN+rVV10 the cell's moment is 0 μB at the upper landing and 2 at the top, so the barrier assumes that the spin changes freely on the way.", "energies": {"barrier_from_above_eV": {"r²SCAN+rVV10": 3.72, "HSE06+rVV10": 3.49, "rev-vdW-DF2": 3.73, "RPBE": 3.91}, "barrier_from_below_eV": {"r²SCAN+rVV10": 1.93, "HSE06+rVV10": 1.89, "rev-vdW-DF2": 1.58, "RPBE": 1.84}, "binding_energy_eV": {"r²SCAN+rVV10": 5.31, "HSE06+rVV10": 5.28, "rev-vdW-DF2": 5.67, "RPBE": 4.92}, "top_over_the_free_atom_eV": {"r²SCAN+rVV10": -1.59, "HSE06+rVV10": -1.79, "rev-vdW-DF2": -1.94, "RPBE": -1.01}, "deepest_minimum_over_the_solid_metal_eV": {"r²SCAN+rVV10": -0.43}, "top_over_the_solid_metal_eV": {"r²SCAN+rVV10": 3.29}, "deepest_minimum_over_an_adatom_on_the_perfect_sheet_eV": {"r²SCAN+rVV10": -2.69, "HSE06+rVV10": -2.73, "rev-vdW-DF2": -2.93, "RPBE": -2.81}, "top_over_an_adatom_on_the_perfect_sheet_eV": {"r²SCAN+rVV10": 1.03, "HSE06+rVV10": 0.76, "rev-vdW-DF2": 0.8, "RPBE": 1.1}}, "agreement": {"barrier_from_above": "The 4 functionals span 0.42 eV (11% of r²SCAN+rVV10's value), and agree on the sign.", "binding_energy": "The 4 functionals span 0.75 eV (14% of r²SCAN+rVV10's value), and agree on the sign.", "top_over_the_free_atom": "The 4 functionals span 0.93 eV (58% of r²SCAN+rVV10's value), and agree on the sign."}, "rates": {"about": "log₁₀ of the passages a second of an atom at the upper landing, by Arrhenius's law with an assumed, and not calculated, attempt frequency of 10¹³ per second. It leaves out getting away on the far side, and the atom's leaving by easier ways.", "at_100_C": {"r²SCAN+rVV10": -37.2, "HSE06+rVV10": -34.1, "rev-vdW-DF2": -37.4, "RPBE": -39.8, "spread_in_decades": 5.7}, "at_400_C": {"r²SCAN+rVV10": -14.9, "HSE06+rVV10": -13.1, "rev-vdW-DF2": -14.9, "RPBE": -16.3, "spread_in_decades": 3.1}}, "landing_from_above": {"height_A": 1.83, "nearest_neighbours_A": {"Mo": [2.54, 2.55, 2.89], "S": [2.67, 2.68]}, "guest_hirshfeld_moment_muB": 0.0, "guest_bader_charge_e": 1.19, "largest_move_of_a_sheet_atom_A": 0.17, "cell_moment_muB": {"r²SCAN+rVV10": 0.0, "HSE06+rVV10": 0.0, "rev-vdW-DF2": 0.0, "RPBE": 0.0}, "highest_filled_and_lowest_empty_level_from_the_upper_vacuum_eV": {"r²SCAN+rVV10": [-5.58, -4.45], "HSE06+rVV10": [-5.89, -4.35]}}, "landing_from_below": {"height_A": -2.57, "nearest_neighbours_A": {"S": [2.25, 2.27, 2.27], "Mo": [3.13, 3.13, 3.21]}, "guest_hirshfeld_moment_muB": 1.33, "guest_bader_charge_e": 1.4, "largest_move_of_a_sheet_atom_A": 0.19, "cell_moment_muB": {"r²SCAN+rVV10": 4.0, "HSE06+rVV10": 4.0, "rev-vdW-DF2": 4.0, "RPBE": 4.0}, "highest_filled_and_lowest_empty_level_from_the_upper_vacuum_eV": {"r²SCAN+rVV10": [-5.42, -4.74], "HSE06+rVV10": [-5.87, -4.62]}}, "top_of_the_path": {"height_A": 0.55, "nearest_neighbours_A": {"S": [2.37, 2.48, 2.56, 2.62], "Mo": [2.43, 2.59, 2.66]}, "guest_hirshfeld_moment_muB": 0.52, "guest_bader_charge_e": 1.33, "sheet_bonds_opened": ["Mo–S from 2.40 to 4.15 Å", "Mo–S from 2.40 to 3.40 Å"], "sheet_bonds_made": ["Mo–S from 3.97 to 2.55 Å", "Mo–S from 4.01 to 2.60 Å"], "largest_move_of_a_sheet_atom_A": 1.4, "cell_moment_muB": {"r²SCAN+rVV10": 2.0, "HSE06+rVV10": 2.0, "rev-vdW-DF2": 2.0, "RPBE": 2.0}, "highest_filled_and_lowest_empty_level_from_the_upper_vacuum_eV": {"r²SCAN+rVV10": [-5.68, -5.3], "HSE06+rVV10": [-6.05, -5.17]}, "energy_of_bending_the_sheet_alone_eV": 5.53}, "path": {"about": "From above to below, in r²SCAN+rVV10, without the finer mesh. Energies count from the landing from above, and the images' include the smearing's entropy.", "steps": [{"minimum_eV": 0.0, "height_A": 1.83, "nearest_neighbours_A": {"Mo": [2.54, 2.55, 2.89], "S": [2.67, 2.68]}}, {"hop": "climbed", "top_eV": 3.65, "images_height_A": [1.83, 1.83, 1.53, 1.13, 0.85, 0.92, 0.55, 0.24, 0.1], "images_eV": [0.0, 1.04, 2.12, 2.42, 2.71, 3.46, 3.67, 3.33, 3.24], "images_cell_moment_muB": [0.0, 0.0, 0.0, 0.0, 0.0, 0.0, 0.0, 0.0, 0.0]}, {"minimum_eV": 3.24, "height_A": 0.1, "nearest_neighbours_A": {"S": [2.31, 2.33, 2.58, 2.63], "Mo": [2.46, 2.55, 2.7, 3.3]}}, {"hop": "climbed", "top_eV": 3.53, "images_height_A": [0.1, -0.17, -0.57, -1.03, -1.12], "images_eV": [3.24, 3.53, 3.4, 2.55, 2.16], "images_cell_moment_muB": [0, 0, 0, 0, 0]}, {"minimum_eV": 2.16, "height_A": -1.12, "nearest_neighbours_A": {"S": [2.23, 2.33, 2.39, 2.39], "Mo": [2.4, 2.85, 3.12, 3.22]}}, {"hop": "climbed", "top_eV": 2.48, "images_height_A": [-1.12, -1.97, -2.26, -2.12, -2.41, -2.57], "images_eV": [2.16, 2.22, 2.15, 2.48, 2.28, 1.75], "images_cell_moment_muB": [0.0, 0.0, 0.0, 2.0, 2.0, 4.0], "its_dips_relaxed": [{"minimum_eV": 1.76, "height_A": -2.98, "nearest_neighbours_A": {"S": [2.39, 2.41, 2.41], "Mo": [2.95]}}]}, {"minimum_eV": 1.75, "height_A": -2.57, "nearest_neighbours_A": {"S": [2.25, 2.27, 2.27], "Mo": [3.13, 3.13, 3.21]}}], "crosses_this_far_from_the_axis_A": 1.9, "higher_paths_tops_eV": [3.93]}, "structures": {"about": "Cartesian positions in Å, from r²SCAN+rVV10, of the guest and of 24 of the sheet's atoms about its way.", "cell": [[14.561, 8.407, 0.0], [-14.561, 8.407, 0.0], [0.0, 0.0, 17.0]], "empty": ["Mo 3.20 -1.85 -0.03", "Mo 1.58 0.91 -0.06", "S 3.15 0.00 1.51", "S 3.22 0.02 -1.57", "Mo -1.58 0.91 -0.06", "S 0.00 0.00 -1.59", "S -1.57 2.73 1.51", "S -1.63 2.78 -1.57", "Mo 0.00 3.70 -0.03", "S 1.57 2.73 1.51", "S 1.63 2.78 -1.57", "Mo -1.61 -4.66 0.00", "Mo -3.20 -1.85 -0.03", "S -1.58 -2.73 1.51", "S -1.59 -2.80 -1.57", "Mo 1.61 -4.66 0.00", "Mo 0.00 -1.82 -0.06", "S 1.58 -2.73 1.51", "S 1.59 -2.80 -1.57", "S -4.82 -2.78 1.53", "S -4.85 -2.80 -1.53", "Mo -4.84 0.94 0.00", "S -3.15 0.00 1.51", "S -3.22 0.02 -1.57"], "landing_from_above": ["Ti -0.44 -0.25 1.69", "Mo 3.25 -1.86 -0.03", "Mo 1.55 0.89 -0.07", "S 3.13 -0.02 1.52", "S 3.24 0.00 -1.56", "Mo -1.64 0.93 -0.22", "S 0.00 0.00 -1.70", "S -1.56 2.70 1.45", "S -1.60 2.89 -1.63", "Mo 0.01 3.74 -0.03", "S 1.55 2.72 1.52", "S 1.62 2.81 -1.56", "Mo -1.61 -4.65 0.00", "Mo -3.24 -1.87 -0.05", "S -1.56 -2.68 1.50", "S -1.70 -2.85 -1.63", "Mo 1.62 -4.65 -0.02", "Mo -0.02 -1.89 -0.22", "S 1.56 -2.70 1.45", "S 1.71 -2.83 -1.63", "S -4.83 -2.79 1.54", "S -4.89 -2.83 -1.53", "Mo -4.83 0.93 0.00", "S -3.10 -0.01 1.50", "S -3.32 -0.04 -1.63"], "landing_from_below": ["Ti -1.58 -0.91 -2.66", "Mo 3.25 -1.87 -0.03", "Mo 1.70 0.98 -0.13", "S 3.18 0.00 1.50", "S 3.32 -0.01 -1.59", "Mo -1.67 0.97 -0.16", "S 0.10 0.06 -1.52", "S -1.57 2.73 1.48", "S -1.63 2.88 -1.60", "Mo 0.01 3.74 -0.03", "S 1.59 2.75 1.50", "S 1.66 2.88 -1.59", "Mo -1.62 -4.72 -0.02", "Mo -3.25 -1.88 -0.09", "S -1.59 -2.75 1.43", "S -1.64 -2.96 -1.67", "Mo 1.62 -4.67 0.00", "Mo 0.01 -1.93 -0.17", "S 1.58 -2.73 1.48", "S 1.68 -2.85 -1.60", "S -4.83 -2.79 1.50", "S -4.91 -2.83 -1.56", "Mo -4.90 0.95 -0.02", "S -3.18 -0.01 1.43", "S -3.38 0.06 -1.67"], "top_of_the_path": ["Ti -1.00 -1.14 0.60", "Mo 3.61 -2.15 -0.07", "Mo 1.47 1.24 -0.15", "S 2.93 -0.12 1.36", "S 3.13 -0.10 -1.59", "Mo -1.75 1.24 -0.11", "S -0.17 0.15 -1.52", "S -1.63 2.94 1.50", "S -1.68 3.01 -1.70", "Mo -0.05 3.85 -0.09", "S 1.49 2.89 1.51", "S 1.57 2.97 -1.70", "Mo -1.67 -4.69 0.14", "Mo -3.48 -1.98 0.10", "S -1.93 -2.94 1.83", "S -1.63 -2.70 -1.23", "Mo 1.72 -4.75 -0.02", "Mo 1.29 -1.30 -0.20", "S 1.83 -2.88 1.48", "S 1.95 -3.00 -1.70", "S -5.04 -2.88 1.64", "S -4.98 -2.87 -1.52", "Mo -4.85 0.91 0.05", "S -3.09 -0.01 1.56", "S -3.33 -0.05 -1.48"]}, "run_times": ["relaxation with r²SCAN+rVV10 in our DFT code (3 atoms): 6 s on 8 vCPUs (AMD EPYC).", "starting structures, relaxed by the learned potential PET-MAD-S 1.6 (80 atoms): 47 s on 4 vCPUs (AMD EPYC).", "r²SCAN+rVV10 relaxations in our DFT code, with searches for lower electronic states, 29 runs (80 to 81 atoms): 99 to 2,488 s each on 16 vCPUs (AMD EPYC, Intel Xeon).", "a search for resting places and paths, by the learned potential PET-MAD-S 1.6 (81 atoms): 1,783 s on 8 vCPUs (AMD EPYC).", "r²SCAN+rVV10 climbing elastic band in our DFT code, with a search for lower electronic states at its top, 5 runs (81 atoms): 591 to 7,698 s each on 16 vCPUs (AMD EPYC, Intel Xeon).", "single points in our DFT code, with searches for lower electronic states, by r²SCAN+rVV10, rev-vdW-DF2, RPBE, 5 runs (1 to 81 atoms): 388 to 2,950 s each on 16 vCPUs (AMD EPYC, Intel Xeon).", "HSE06+rVV10 single point in our DFT code, started from r²SCAN+rVV10's, with searches for lower electronic states, 4 runs (1 to 81 atoms): 15 to 86 s each on one H100.", "single points in our DFT code, with searches for lower electronic states, by r²SCAN+rVV10 (80 atoms): 562 s on 16 vCPUs (Intel Xeon).", "r²SCAN+rVV10 single points of the free atom in our DFT code, from 2 starts of its spin, with searches for lower electronic states (1 atoms): 104 s on 8 vCPUs (AMD EPYC).", "rev-vdW-DF2 single points of the free atom in our DFT code, from 2 starts of its spin, with searches for lower electronic states (1 atoms): 72 s on 8 vCPUs (AMD EPYC).", "RPBE single points of the free atom in our DFT code, from 2 starts of its spin, with searches for lower electronic states (1 atoms): 42 s on 8 vCPUs (AMD EPYC).", "HSE06+rVV10 single points of the free atom in our DFT code, from 2 starts of its spin, with searches for lower electronic states (1 atoms): 213 s on 8 vCPUs (AMD EPYC).", "HSE06+rVV10 single point in our DFT code, started from r²SCAN+rVV10's, with searches for lower electronic states (80 atoms): 61 s on one H200.", "r²SCAN+rVV10 relaxation of the solid metal in our DFT code (2 atoms): 10 s on 8 vCPUs (AMD EPYC)."]}